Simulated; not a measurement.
{"formula": "ZnCr2S4", "space_group": "Fd-3m", "property": "the elastic constants, and the bulk, shear and Young's moduli", "method": {"name": "small strains, starting from the crystal as relaxed in LDA", "program": "our DFT code", "run_in": "LDA", "as_run": ["Our DFT code strained the relaxed crystal, in LDA."], "in_general": "The cell is strained slightly along each independent direction, its atoms are relaxed, and the elastic constants are read from the stresses, in the ground state's own method and magnetic order. The moduli are Hill's means for a dense polycrystal at 0 K. They say how a perfect crystal gives at first, and nothing of when it yields or breaks. Our DFT code, VASP or ABINIT gives the forces and stresses, and our own scripts fit the constants to them. Outside our DFT code they also relax the atoms, and they correct VASP's stress for its cutoff."}, "notes": ["Our DFT code strained the relaxed crystal, in LDA."], "values": {"bulk_modulus_in_GPa": 103, "shear_modulus_in_GPa": 38, "Young's_modulus_in_GPa": 102}, "structure": {"origin_choice": 2, "cell": {"a": 9.729}, "sites": [["Zn", "8a", 0.125, 0.125, 0.125], ["Cr", "16d", 0.5, 0.5, 0.5], ["S", "32e", 0.2597, 0.2597, 0.2597]], "relaxed_in": "LDA", "starting_structure": "a measured one from the Crystallography Open Database"}, "notes_on_the_results": {"notes": ["Elastic constants in GPa (atoms relaxed under strains of about 1%, averaged over magnetic domains): C₁₁ = 153, C₁₂ = 78.0, C₄₄ = 38.5.", "A polycrystal, by Hill's mean: bulk modulus 103 GPa, shear modulus 38.0 GPa, Young's modulus 102 GPa, Poisson's ratio 0.34."]}, "run_times": {"this_calculation": ["Our DFT code, LDA relaxation in a fixed cell for the elastic constants, 5 runs (28 atoms, 700 k-points, spin-polarised): from 3.3 min (2 steps) to 27 min (6 steps) on 16 vCPUs, summing to 70 min.", "Our DFT code, LDA single point for the elastic constants (28 atoms, 700 k-points, spin-polarised): 48 s on 16 vCPUs (AMD EPYC).", "Together these used 19 vCPU-hours."]}}